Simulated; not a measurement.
{"formula": "MnRuRhZn", "space_group": "F-43m", "property": "orbital make-up of the electronic states", "method": {"name": "r²SCAN, with Löwdin's projections of the states", "program": "our DFT code", "known_error": "In our tests on 61 crystals, our DFT code and VASP agreed within 0.05 eV on a centre and 1 point on a share nine times in ten, but another choice of orbitals often changes a share by 10 to 60% of itself, and typically moves a centre by 0.1 eV, or by 0.3 for an early metal's d and 0.7 for a metal's p."}, "notes": ["Our DFT code projects the states on free atoms' orbitals, made orthogonal by Löwdin's method, and our own script averages over energy, so counts and shares are approximate.", "A shell's centre is the mean energy of the middle 80% of its filled states, over all its element's atoms, and its marks are the means around their 10% and 90% points. Its count includes its share of the bonds, so a formally empty shell has one too.", "In our tests against measurement (in arXiv:1505.05245 and arXiv:2007.11150), r²SCAN put the d states of Zn and Cd 1.6 to 3.2 eV too high.", "Energies are from the Fermi level, and states are counted down to −12 eV, or −17 for Zn 3d. A shell may have gaps between its marks, so its centre is a mean and needn't be a level. Weight in a distant band can pull a mark far out, and the centre too.", "Densities of states are of both spins, and are converged to about 5%, except beside narrow peaks and in dips. Those at the Fermi level are averaged over about 0.1 eV, so beside a steep edge they take in its tail.", "The rest of the states lies in shells that aren't named, such as most elements' outer s, or in no orbital, as between the atoms. Most metals' empty p shells aren't projected on, so their neighbours' counts and shares take in part of that weight.", "The remaining notes are on the crystal's structure and ground state.", "r²SCAN can give a metal moments that are too large, or that the real one lacks, and can choose the wrong order."], "structure": {"cell": {"a": 5.964}, "sites": [["Mn", "4a", 0, 0, 0], ["Ru", "4c", 0.25, 0.25, 0.25], ["Rh", "4d", 0.75, 0.75, 0.75], ["Zn", "4b", 0.5, 0.5, 0.5]], "relaxed_in": "r²SCAN", "starting_structure": "a calculated one from the Alexandria database"}, "values": {"filled_shells": {"Mn 3d": {"electrons_per_atom": 5.5, "centre_eV": -2.65, "lower_mark_eV": -4.4, "upper_mark_eV": -0.9}, "Ru 4d": {"electrons_per_atom": 7.6, "centre_eV": -2.18, "lower_mark_eV": -4.8, "upper_mark_eV": -0.5}, "Rh 4d": {"electrons_per_atom": 8.5, "centre_eV": -2.59, "lower_mark_eV": -4.9, "upper_mark_eV": -0.8}, "Zn 3d": {"electrons_per_atom": 9.9, "centre_eV": -6.87, "lower_mark_eV": -7.0, "upper_mark_eV": -5.9}}, "states_at_the_fermi_level_per_eV_per_atom": 0.56, "mean_states_per_eV_per_atom_in_ranges_from_the_fermi_level": {"−1.5 to 0 eV": 1.23, "−0.3 to 0 eV": 0.58, "0 to 0.3 eV": 0.51, "0 to 1.5 eV": 0.49}, "shares_at_the_fermi_level_percent": {"Ru 4d": 42, "Rh 4d": 25, "Mn 3d": 20, "Zn 3d": 1, "the rest": 12}, "states_at_the_fermi_level_per_eV_per_atom_of_its_element": {"Mn 3d": 0.44, "Ru 4d": 0.93, "Rh 4d": 0.56, "Zn 3d": 0.028}}, "ground_state": {"method": "r²SCAN", "program": "our DFT code", "energy_above_hull_meV_per_atom": 63, "magnetic_order": "antiferromagnetic"}, "notes_on_the_results": {"notes": ["Within 1.5 eV of the Fermi level the density of states, per eV and atom and averaged over about 0.1 eV, is highest (1.83) at −1.35 eV. It stays above half of that from −2.03 to −0.28 eV, which reaches beyond those 1.5 eV. Within 1.5 eV of the Fermi level it is lowest (0.26) at +1.15 eV."]}, "run_times": {"this_property": ["Our DFT code, r²SCAN single point with density of states (8 atoms, 10×10×10 k-mesh, 18×18×18 k-mesh for the density of states, spin-polarised): 64 s on 16 vCPUs (AMD EPYC)."]}}